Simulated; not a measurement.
{"formula": "VNi4Rh2", "space_group": "P1", "property": "magnetic ground state among collinear orders", "method": {"name": "r²SCAN", "program": "dft", "known_error": "On metals of V to Ni other than oxides and halides in our tests, it told rightly whether a magnet has a net moment or is an antiferromagnet in 82 of 96, made strong magnets' net moments 14% too large on average, and gave moments to 13 of 22 that have no magnetic order. Its competing phases and elements may have used any of our builds. Put on one zero, their energies agreed within 0.13 meV per atom in nine of ten, but about one magnetic run in fifty ended in another state."}, "notes": ["The moments are spins alone, and a site's is that within a sphere whose radius is about 0.4 of its atom's shortest bond.", "A label such as V1 counts that element's sites, in the structure's order.", "Moments that are too large can reverse the polarisation's sign, as they do in iron.", "In our tests r²SCAN made most magnetic metals' net moments too large, a few by over half. A weak moment can be several times too large, and even a large one may not be real."], "caution": "Some of these results are doubtful; see the notes after them.", "structure": {"cell": {"a": 4.91, "b": 6.021, "c": 6.621, "alpha": 64.91, "beta": 70.1, "gamma": 75.33}, "sites": [["V", "1a", 0, 0, 0], ["V", "1a", 0.1864, 0.7627, 0.552], ["Ni", "1a", 0.0526, 0.1811, 0.2606], ["Ni", "1a", 0.2861, 0.1363, 0.5775], ["Ni", "1a", 0.324, 0.3332, 0.849], ["Ni", "1a", 0.4198, 0.7166, 0.8568], ["Ni", "1a", 0.4786, 0.9125, 0.1213], ["Ni", "1a", 0.5676, 0.2838, 0.1471], ["Ni", "1a", 0.7037, 0.872, 0.4203], ["Ni", "1a", 0.9018, 0.6143, 0.9887], ["Rh", "1a", 0.1426, 0.5846, 0.2799], ["Rh", "1a", 0.6094, 0.4765, 0.4125], ["Rh", "1a", 0.7683, 0.038, 0.6948], ["Rh", "1a", 0.8571, 0.436, 0.7255]], "relaxed_in": "r²SCAN", "starting_structure": "a calculated one from the Alexandria database"}, "values": {"magnetic_order": "ferrimagnetic", "kind_of_order_is_decided_in_this_method": true, "net_moment_μB_per_formula_unit": 1.83, "magnetisation_T": 0.26, "site_moments_μB": {"V1": -0.6, "V2": -0.5, "Ni1": 0.46, "Ni2": 0.49, "Ni3": 0.58, "Ni4": 0.4, "Ni5": 0.44, "Ni6": 0.62, "Ni7": 0.51, "Ni8": 0.52, "Rh1": 0.31, "Rh2": 0.38, "Rh3": 0.31, "Rh4": 0.32}, "spin_polarisation_at_fermi_level_percent": -42, "list_of_orders": [{"order": "the ground state's order (spins opposed in none of the Ni5–Ni6 pairs at 2.47 Å, all of the Rh3–V2 pairs at 2.48 Å, none of the Ni1–Ni7 pairs at 2.50 Å, all of the Rh1–V1 pairs at 2.50 Å and none of the Ni2–Ni3 pairs at 2.61 Å)", "energy_meV_per_magnetic_atom": 0}, {"order": "spins opposed in none of the Ni5–Ni6 pairs at 2.47 Å, none of the Ni1–Ni7 pairs at 2.50 Å, all of the Rh1–V1 pairs at 2.50 Å and all of the Ni2–Ni3 pairs at 2.61 Å (0.2 μB on only half of the V, 0.2 to 0.5 μB on Ni and 0.2 μB on only 1/4 of the Rh)", "energy_meV_per_magnetic_atom": 7.2}, {"order": "spins opposed in none of the Ni5–Ni6 pairs at 2.47 Å, all of the Ni1–Ni7 pairs at 2.50 Å and all of the Ni2–Ni3 pairs at 2.61 Å (no moment on V, 0.3 μB on Ni and 0.1 μB on Rh)", "energy_meV_per_magnetic_atom": 7.4}]}, "ground_state": {"method": "r²SCAN", "program": "dft", "energy_above_hull_meV_per_atom": 82}, "notes_on_the_results": {"notes": ["By their coarse meshes of k-points, the list's energies can be several meV off.", "The polarisation is averaged over about 0.1 eV, and is negative since it favours the minority spin.", "Spins are parallel out to 2.46 Å, and opposed in all of the Rh3–V2 pairs at 2.48 Å and in none of the Ni5–Ni7 pairs at 2.48 Å. DFT often gives a metal weak moments that the real one lacks, so this one's may not be real.", "This is the lowest state found from 47 collinear starts. The list's distances and energies, per V or Ni or Rh atom, are from rougher runs with fewer k-points, on the structure relaxed from parallel spins. Some spins of a parallel start turned over by themselves, so there is no relaxed parallel state to compare with. The list leaves out further states, from +7.5 up."]}}